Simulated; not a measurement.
{"formula": "Zn2OS", "space_group": "I-42d", "property": "Seebeck coefficient against doping and temperature", "of": {"carriers": "electrons"}, "method": {"name": "Boltzmann equation at a constant relaxation time, on r²SCAN's bands with spin–orbit coupling", "program": "The DFT code and BoltzTraP2 26.3.1", "known_error": "In our only tests with gaps over 1 eV in r²SCAN, on three oxides and TiCoSb, whose gaps reach 2.2 eV, it fell short of all 14 measured coefficients, typically by a third."}, "notes": ["BoltzTraP2 interpolated the bands from 127 k-points that symmetry leaves distinct, and misses further points near the edges by about 1 meV.", "Each mass is that of one parabolic band with as many electrons and the same conductivity or Seebeck coefficient.", "The values without an axis are for grains of all orientations side by side.", "While one sign of carrier conducts, the coefficient depends on how the relaxation time changes with energy, and not on its length. The second set of values has scattering in proportion to the density of states, which in doped crystals missed measurements by more, nearly always falling short, and sometimes had the wrong sign.", "The highest power factor is sought among the dopings of 10¹⁷ to 10²¹ per cm³ that give the coefficient the carriers' own sign, and leave the Fermi level within 0.5 eV of the gap.", "Doping only moves the Fermi level in the static crystal's bands, which is crude at 10²¹ per cm³. Phonon drag and polarons are left out, and whether the crystal can be so doped or so heated isn't calculated.", "The remaining notes are on the crystal's structure and ground state.", "The gap of an oxide of Zn, Cd, In or tetravalent Sn in r²SCAN is often half the real one."], "caution": "Some of these results are doubtful; see the notes after them.", "values": {"net_doping_per_cm3": [1e+18, 1e+19, 1e+20, 1e+21], "seebeck_coefficient_microvolt_per_K": {"300 K": [-281, -112, -30, null], "600 K": [-371, -185, -59, null], "900 K": [-427, -235, -86, null]}, "seebeck_coefficient_with_scattering_by_density_of_states_microvolt_per_K": {"300 K": [-231, -75, -12, null], "600 K": [-318, -137, -26, null], "900 K": [-370, -181, -42, null]}, "seebeck_coefficient_by_axis_microvolt_per_K": {"a": {"300 K": [-281, -112, -30, null], "600 K": [-372, -185, -59, null], "900 K": [-427, -236, -87, null]}, "c": {"300 K": [-280, -111, -29, null], "600 K": [-370, -184, -58, null], "900 K": [-426, -234, -85, null]}}, "conductivity_over_relaxation_time_1e18_per_ohm_m_s": {"300 K": [0.14, 1.4, 11, null], "600 K": [0.14, 1.3, 11, null], "900 K": [0.13, 1.2, 11, null]}, "conductivity_over_relaxation_time_by_axis_1e18_per_ohm_m_s": {"a": {"300 K": [0.14, 1.4, 11, null], "600 K": [0.13, 1.3, 11, null], "900 K": [0.13, 1.2, 11, null]}, "c": {"300 K": [0.14, 1.4, 11, null], "600 K": [0.14, 1.3, 11, null], "900 K": [0.13, 1.2, 10, null]}}, "undoped_seebeck_coefficient_microvolt_per_K": {"900 K": -780}, "undoped_seebeck_coefficient_with_scattering_by_density_of_states_microvolt_per_K": {"900 K": -943}, "undoped_seebeck_coefficient_by_axis_microvolt_per_K": {"a": {"900 K": -809}, "c": {"900 K": -724}}, "undoped_conductivity_over_relaxation_time_1e18_per_ohm_m_s": {"900 K": 0.00017}, "undoped_conductivity_over_relaxation_time_by_axis_1e18_per_ohm_m_s": {"a": {"900 K": 0.00016}, "c": {"900 K": 0.00017}}, "undoped_carriers_of_each_sign_per_cm3": {"900 K": 1200000000000000.0}, "fermi_level_above_the_conduction_band_bottom_eV": {"300 K": [-0.01, 0.08, 0.36, null], "600 K": [-0.09, 0.05, 0.35, null], "900 K": [-0.19, 0.01, 0.33, null]}, "conductivity_mass_in_electron_masses": {"300 K": [0.2, 0.2, 0.26, null], "600 K": [0.21, 0.21, 0.26, null], "900 K": [0.22, 0.23, 0.27, null]}, "seebeck_mass_in_electron_masses": {"300 K": [0.19, 0.19, 0.21, null], "600 K": [0.19, 0.2, 0.21, null], "900 K": [0.2, 0.2, 0.22, null]}, "highest_power_factor_over_relaxation_time_1e10_W_per_m_K2_s": {"300 K": 1.7, "600 K": 4.8, "900 K": 8.6}, "doping_at_that_power_factor_per_cm3": {"300 K": 7e+18, "600 K": 2e+19, "900 K": 4e+19}, "seebeck_coefficient_at_that_power_factor_microvolt_per_K": {"300 K": -136, "600 K": -135, "900 K": -134}, "gap_of_these_bands_eV": 1.72}, "structure": {"cell": {"a": 4.958, "c": 9.901}, "sites": [["Zn", "8d", 0.1943, 0.25, 0.125], ["O", "4a", 0, 0, 0], ["S", "4b", 0, 0, 0.5]], "relaxed_in": "r²SCAN", "starting_structure": "a calculated one from the Open Quantum Materials Database"}, "ground_state": {"method": "r²SCAN", "program": "dft", "energy_above_hull_meV_per_atom": 65, "magnetic_order": "none"}, "notes_on_the_results": {"notes": ["The bands have a gap of 1.72 eV, against a gap of 1.72 eV without spin–orbit coupling.", "Within 0.3 eV of their bottom, the conduction bands have minima at Γ (one valley).", "The undoped values hang on the gap, and the coefficient above all on the assumption that electrons and holes have the same relaxation time. At 900 K they hold only for a perfect crystal, since a real one's defects can outnumber so few carriers. At 900 K the coefficient can be tens of μV/K off, since the sums count no state over 18 kT from the Fermi level. At 300 and 600 K the gap is too wide for the sums to give them.", "A null Seebeck coefficient at one doping is where the Fermi level would lie over 0.5 eV beyond the gap, which wasn't calculated."]}, "run_times": {"this_property": ["r²SCAN+SOC single point with band energies, 2 runs (8 atoms, 75 k-points): 8 s (bands at 48 k-points) and 12 s (bands at 83 k-points) on 16 vCPUs (AMD EPYC).", "r²SCAN+SOC single point with band energies (8 atoms, 75 k-points, bands at 20 k-points): 14 s on 4 vCPUs (AMD EPYC).", "BoltzTraP2, band interpolation and Boltzmann transport (8 atoms, 10 bands, 127 irreducible k-points): 8 s on 4 vCPUs (AMD EPYC).", "BoltzTraP2, band interpolation and search for valleys (8 atoms, 10 bands, 127 irreducible k-points): 4 s on 4 vCPUs (AMD EPYC).", "Together these used 7.1 vCPU-minutes."]}}